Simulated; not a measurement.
{"formula": "Zn3Se2S", "space_group": "Cc", "property": "point defect", "of": {"defect": "Se on Zn's site", "site": ["Zn", "4a", 0.0034, 0.2432, 0.513]}, "method": {"name": "HSE06 supercell at one k-point, with the atoms held where r²SCAN left them after a search in PBEsol, and corrected for its size", "program": "VASP 6.6.1, with our DFT code for the band gap and the permittivities, and pydefect 0.10.1 for the correction"}, "notes": ["Charges from +4 to −2 were calculated, in a supercell of 48 atoms whose images lie 10.4 Å apart. There, at one mean-value k-point, away from Γ, VASP relaxed 31 defect structures with PBEsol, and then, with r²SCAN, the best at each charge that the defect held. A relaxation stops, often at its first step in the second functional, once it is predicted to gain under 4 meV more in the first or 8 meV in the second, and that gain is counted. One that runs out of steps may have up to 50 meV left. The size correction (after Kumagai and Oba) uses a static permittivity of 9.2. Of three sites it is on the one that is lowest at a charge of +4, by 0.01 and 0.26 eV in PBEsol. Its other charges were started only there, and on another site its levels may differ.", "Only the nearest neighbours are listed, so longer bonds may be left out.", "The remaining notes are on the crystal's structure and ground state.", "The gap in r²SCAN is typically 20 to 30% too narrow, by our tests."], "caution": "Some of these results are doubtful; see the notes after them.", "structure": {"cell": {"a": 6.825, "b": 11.823, "c": 6.822, "beta": 109.44}, "sites": [["Zn", "4a", 0, 0.0775, 0], ["Zn", "4a", 0.0034, 0.2432, 0.513], ["Zn", "4a", 0.0186, 0.4165, 0.0135], ["Se", "4a", 0.3817, 0.084, 0.1335], ["Se", "4a", 0.3826, 0.2521, 0.6334], ["S", "4a", 0.3823, 0.4187, 0.1342]], "relaxed_in": "r²SCAN", "starting_structure": "a calculated one from the Alexandria database"}, "values": {"host_band_gap_eV": 2.67, "stable_charges": [2, 1, 0, -2], "further_charges_may_be_stable": true, "transition_levels": [{"charges": "+2/+1", "above_valence_band_eV": 0.19, "below_conduction_band_eV": 2.49}, {"charges": "+1/0", "above_valence_band_eV": 0.69, "below_conduction_band_eV": 1.98}, {"charges": "0/-2", "above_valence_band_eV": 1.99, "below_conduction_band_eV": 0.68}]}, "ground_state": {"method": "r²SCAN", "program": "our DFT code", "energy_above_hull_meV_per_atom": 5, "magnetic_order": "none"}, "notes_on_the_results": {"notes": ["VASP then ran HSE06 on five of the defect's structures and on the perfect cell, with the atoms held. Those are the states that were stable in r²SCAN or might become so, and the hybrid hasn't tested any other charge. The valence-band top is the perfect cell's highest level, moved by r²SCAN's step from its k-point to the true top, and the gap of 2.7 eV is HSE06's by our DFT code.", "As the Fermi level rises through the gap, the defect's charge goes from +2 to +1, then 0, then −2. (+2/+1) lies 0.19 eV above the valence-band top and 2.49 eV below the conduction-band bottom. (+1/0) lies 0.69 eV above the valence-band top and 1.98 eV below the conduction-band bottom. (0/−2) lies 1.99 eV above the valence-band top and 0.68 eV below the conduction-band bottom. It takes more than one electron at once, but there the charge −1 lies 0.06 eV higher, so near that a negative U isn't shown.", "Counting from the valence-band top, the study from r²SCAN's energies, in the same gap, has (+2/+1) at 0.20 eV; (+1/0) at 0.77 eV; (0/−2) at 1.95 eV.", "At a charge of +2, it has 3 Se at 2.52 to 2.57 Å and 1 S at 2.57 Å, where Zn had 1 S at 2.34 Å and 3 Se at 2.44 Å. At a charge of +1, with one unpaired electron and 85% of the atoms' spin on two Se, it has 1 S at 2.51 Å and 3 Se at 2.53 to 3.02 Å, where Zn had 1 S at 2.34 Å and 3 Se at 2.44 Å, and lies 0.6 Å off the site. At a charge of 0, it has 3 Se at 2.55 Å, where Zn had 1 S at 2.34 Å and 3 Se at 2.44 Å (of which 1 S is now 3.28 Å away), and lies 0.9 Å off the site. At a charge of −2, it has 1 S at 2.32 Å, 2 Zn at 2.45 to 2.59 Å and 1 Se at 2.86 Å, where Zn had 1 S at 2.34 Å and 3 Se at 2.44 Å (of which 2 Se are now 3.44 Å away), and lies 1.5 Å off the site, and one S atom has moved 1.1 Å away from the defect's site.", "That near the valence-band top, and at so high a charge, (+2/+1) may not lie in the gap at all, given the error of the correction for the cell's size.", "HSE06 often makes so wide a gap too narrow, by a few tenths of an eV or, in the widest, by over 2 eV, so levels may lie further from one edge or both than is given, and one just inside the true gap may be missed."], "on_the_method": {"known_error": "This sort of defect wasn't checked systematically, but donors' levels deeper than 0.1 eV were 0.3 eV from measured ones on average, and anion vacancies' 0.5 eV."}}, "run_times": {"this_property": ["Our DFT code, r²SCAN single point (12 atoms, 36 k-points): 8 s on 4 vCPUs (AMD EPYC 9R45).", "Our DFT code, HSE06 single point with band energies (12 atoms, 36 k-points, bands at 1 k-point): 87 s on 16 vCPUs (AMD EPYC).", "Our DFT code, r²SCAN single point with band energies (12 atoms, 80 k-points, bands at 4 k-points): 19 s on 4 vCPUs (Intel Xeon).", "Our DFT code, r²SCAN DFPT Γ-point phonons, permittivity and Born charges with their ground state (12 atoms, 4×4×4 k-mesh, 6×6×6 k-mesh for the density and further k-points of its own for the field's response): 2.6 min on 16 vCPUs (AMD EPYC).", "pydefect, finite-size charge corrections, 33 runs: 2 to 4 s each on 4 vCPUs, summing to 86 s.", "Its runs, timed or not, include those on the perfect crystal, and the semilocal search for the defect's structures."]}}